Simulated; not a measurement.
{"step": "BH2OC(CH3)(CHC(CH3)(O))* → acac* + BH2*", "abbreviations": {"acac": "acetylacetonate, C5H7O2"}, "face": "Ni(111)", "about": "Part of a network of reactions for the thermal atomic layer deposition of Ni on itself. The slab was cut from the crystal at rev-vdW-DF2's lattice (a = 3.497 Å), and is 6.1 Å thick, with its lowest 50% of atoms held. It's a magnet in rev-vdW-DF2, with up to 0.7 μB on an atom, and the learned potentials that proposed its structures take no spin. In rev-vdW-DF2's tests of this slab with Cl, CO and an adatom, a finer k-mesh than the energies' moved an energy of adsorption by up to 0.01 eV (0.8%), a wider cell (where the site was the same) by 0.007 eV (0.4%), and more held layers by 0.01 eV (0.6%), where the percentages are of those energies' mean size. r²SCAN+rVV10 makes the clean slab a stronger magnet than rev-vdW-DF2 does (0.81 μB an atom against 0.65), and can stand apart on it: counted from CH₄ and H₂, it puts a C atom 0.48 eV higher, against at most 0.13 on the pure metals without spin.", "method": "Plane-wave PAW DFT in our DFT code. rev-vdW-DF2 made the structures and vibrations, from starts that learned potentials proposed, and r²SCAN+rVV10, optB88-vdW and RPBE are single points on those structures. optB88-vdW is close kin to rev-vdW-DF2, so their agreement shows little, and RPBE has no dispersion, so it binds large fragments too weakly. A star marks what is adsorbed. Each fragment is alone in its cell on a clean face, where a film that grows is crowded and rough. Energies are electronic, with no zero-point energy unless they say so. The slab is Ni64, with its lowest 32 atoms held, in a cell of 0.85 nm² by 22.5 Å, with a dipole correction. Its k-mesh is 2×2 shifted for structures and 3×3 shifted for energies, which are extrapolated from a Gaussian smearing of 0.2 eV. Each energy had a search for lower electronic states. rev-vdW-DF2's also tested for a magnet, and the other methods have spin only where it found one. Wavenumbers are with the slab held still, so by the reduced mass the stretch of a bond to one of its atoms is too low, by up to about half where that atom is much the lighter. Reactants and products are each at their lowest found, and apart, from runs that aren't among those timed here. Free molecules and solids were relaxed in rev-vdW-DF2 too, in cells and meshes of their own, and each method has one cutoff for them and the slab. Atoms count as bonded within 1.22 times the sum of their covalent radii plus 0.1 Å, and hollows of different stacking aren't told apart.", "search": "The learned potential PET-MAD began 18 scans and 40 guesses with the bonds half made, and refined the lowest, which it also tried at 24 other places. Another learned potential climbed from 32 copies of the lowest tops. DFT tried 3 of the lowest paths, and a lower one may exist. Moves between sites and conformers are taken to be faster than the step. One calculator jumped between all these structures, which is the likely cause of any warning on its trajectory's energy.", "known_errors": ["Against 15 barriers of small molecules on Ru, Rh, Ir and NiAl, derived from measurements (three are those of functionals that match molecular beams, one of them RPBE), the mean absolute error was 0.41 eV (46% of the mean size) in rev-vdW-DF2, 0.50 (55%) in r²SCAN+rVV10, 0.35 (39%) in optB88-vdW and 0.16 (18%) in RPBE. On average rev-vdW-DF2 put the 7 from the gas 0.56 eV (77%) too low, the 5 splittings on the surface 0.29 eV (31%) too low and the 3 recombinations 0.28 eV (22%) too high. In rev-vdW-DF2, 29 differences between them of over 0.2 eV (0.87 on average) were 58% off, and 86% had the right sign. So rev-vdW-DF2 missed our pass mark (0.2 eV and 25%, with differences under 50% off and 85% right in sign). RPBE met it. Trends between faces are barely tested. No measured case had a halogen, a precursor or a large ligand, or was on Mo or a silicide.", "A random 162 steps were searched again on PET-MAD alone, about three times as hard and from another seed. In rev-vdW-DF2 its top was over 0.1 eV lower (about 14% of a typical barrier) in 24, and that much higher in 11. Only 10 of the lower ones were converged saddles that lead to the products, and those were at most 0.5 eV lower.", "As a test of the program alone, VASP made r²SCAN+rVV10 single points on the same structures for 1099 steps of smaller fragments without spin. Its barriers differed from our DFT code's by a mean 0.004 eV (0.6% of their mean size), and by at most 0.03."], "outcome": "The top is a saddle that was converged on DFT's forces, with a negative curvature along its mode. DFT relaxations from its two sides gave the structures before and after it. Those could stop at 0.05 eV/Å, so either may be a shelf and no true minimum.", "top_above_the_reactants_eV": {"rev-vdW-DF2": 0.83, "r²SCAN+rVV10": 0.83, "optB88-vdW": 0.78, "RPBE": 0.77, "range": "0.06 eV, 7% of their mean size (0.05 eV without RPBE)"}, "top_above_the_free_molecule_eV": {"rev-vdW-DF2": -0.62, "r²SCAN+rVV10": -1.22, "optB88-vdW": -0.53, "RPBE": 1.51, "range": "2.73 eV, 281% of their mean size (0.69 eV without RPBE)", "signs": "differ, but only by RPBE's"}, "reaction_energy_eV": {"rev-vdW-DF2": 0.32, "r²SCAN+rVV10": 0.29, "optB88-vdW": 0.28, "RPBE": 0.18, "range": "0.14 eV, 52% of their mean size (0.04 eV without RPBE)", "signs": "agree"}, "rates": {"about": "By transition-state theory, at kT/h over the highest in free energy of the top and the two sides, with no tunnelling, diffusion or count of equivalent paths. Where two fragments meet, a constant is per site, and is to be multiplied by both coverages. The adsorbate's atoms vibrate harmonically on a rigid slab, with imaginary modes and those under 50 cm⁻¹ raised to that, which understates the entropy of what is loosely bound.", "°C": [200, 300, 400], "forward": {"rev-vdW-DF2_zero_point_change_to_the_top_eV": -0.05, "rev-vdW-DF2_prefactor_over_the_top_at_300_°C_per_s": "1.2e+13", "log10_rate_constant_per_s": {"rev-vdW-DF2": [4.7, 6.2, 7.3], "r²SCAN+rVV10": [4.7, 6.2, 7.3], "optB88-vdW": [5.2, 6.6, 7.7], "RPBE": [5.3, 6.7, 7.7], "range": [0.6, 0.5, 0.4], "range_without_RPBE": [0.5, 0.4, 0.4]}}, "backward": {"rev-vdW-DF2_zero_point_change_to_the_top_eV": -0.01, "rev-vdW-DF2_prefactor_over_the_top_at_300_°C_per_s": "6.4e+12", "log10_rate_constant_per_s": {"rev-vdW-DF2": [7.5, 8.5, 9.1], "r²SCAN+rVV10": [7.3, 8.2, 8.9], "optB88-vdW": [7.6, 8.6, 9.2], "RPBE": [6.6, 7.7, 8.5], "range": [1.0, 0.9, 0.7], "range_without_RPBE": [0.3, 0.4, 0.3]}}, "from_the_gas": {"about": "Of an ideal gas that is trapped at every collision, and then either leaves or takes this step, on 15 sites a nm².", "collisions_per_site_and_s_at_10_Pa": [7600.0, 6900.0, 6400.0], "log10_chance_per_collision": {"rev-vdW-DF2": [0.0, -0.1, -0.5], "r²SCAN+rVV10": [0.0, 0.0, 0.0], "optB88-vdW": [-0.1, -0.5, -1.1], "RPBE": [-20.8, -18.2, -16.3], "range": [20.8, 18.2, 16.3], "range_without_RPBE": [0.1, 0.5, 1.1]}}}, "in_rev-vdW-DF2": {"apart": {"BH2OC(CH3)(CHC(CH3)(O))*": "B to 3 Ni; H to 1 Ni (×2); C to 1 Ni (×3); O to 2 Ni", "BH2*": "B to 3 Ni; H to 1 Ni", "acac*": "C to 1 Ni (×2); O to 2 Ni (×2); C to 2 Ni"}, "along_the_path": {"before": {"eV_against_the_top_on_the_structures_mesh": -0.83, "parting_B1–O4_Å": 1.43, "bonded": "B to 3 Ni; H to 1 Ni (×2); C to 1 Ni (×3); O to 2 Ni"}, "top": {"eV_against_the_top_on_the_structures_mesh": 0.0, "parting_B1–O4_Å": 2.15, "bonded": "B to 2 Ni; H to 1 Ni; O to 1 Ni; C to 1 Ni (×3); O to 2 Ni"}, "after": {"eV_against_the_top_on_the_structures_mesh": -0.27, "parting_B1–O4_Å": 2.94, "bonded": "B to 3 Ni; H to 1 Ni; O to 1 Ni; C to 1 Ni (×2); C to 2 Ni; O to 2 Ni"}}, "at_the_top": {"bonds_to_the_slab_Å": {"B1–Ni(s)": [1.98, 1.99], "H2–Ni(s)": [1.62], "O4–Ni(s)": [1.99], "C5–Ni(s)": [2.07], "C10–Ni(s)": [2.08], "C12–Ni(s)": [2.01], "O17–Ni(s)": [1.99, 2.11]}, "own_bonds_Å": {"B1–H2": 1.32, "B1–H3": 1.2, "O4–C5": 1.34, "C5–C6": 1.51, "C5–C10": 1.47, "C10–C12": 1.47, "C12–C13": 1.51, "C12–O17": 1.35}, "bader_charge_e": -0.89, "bader_charges_e": {"B1": 1.0, "O4": -1.04, "C5": 0.55, "C6": 0.03, "C10": -0.18, "C12": 0.52, "C13": 0.01, "O17": -1.03}, "work_function_eV": {"clean": 5.33, "with_it": 4.41}, "d_band_centre_of_the_bonded_atoms_when_clean_eV": -1.46, "moment_of_the_cell_μB": {"clean": 41.45, "with_it": 39.9}, "largest_move_of_a_slab_atom_Å": 0.1, "wavenumbers_cm-1": "276i 92 103 125 148 165 181 218 231 256 269 302 332 368 412 433 480 509 520 546 581 625 742 751 841 858 950 973 978 989 1093 1170 1206 1217 1291 1340 1342 1359 1407 1411 1419 1422 1781 2537 2855 2907 2913 2972 2994 3032 3061", "structure_Å": "B1 0.00 0.00 1.55; H2 1.29 0.25 1.70; H3 -0.44 -0.44 2.58; O4 -0.49 2.05 1.95; C5 -1.75 2.49 2.06; C6 -2.66 1.74 3.01; H7 -2.64 0.67 2.80; H8 -2.29 1.90 4.04; H9 -3.69 2.11 2.94; C10 -2.00 3.92 1.80; H11 -3.02 4.28 2.06; C12 -0.96 4.95 1.92; C13 0.22 4.79 2.85; H14 0.57 3.75 2.90; H15 1.05 5.44 2.54; H16 -0.11 5.10 3.86; O17 -1.27 6.24 1.67; Ni(s) -1.19 0.11 -0.02; Ni(s) 1.33 0.17 0.09; Ni(s) 0.10 2.29 0.07; Ni(s) -2.40 2.30 0.10; Ni(s) -1.11 4.41 -0.01; Ni(s) -2.40 6.60 0.07; Ni(s) 0.07 6.62 0.09"}}, "notes": ["In RPBE the reactant lies above the free molecule at this structure, so that method's rates here mean little.", "No barrier was sought between the gas and its adsorbed state."], "run_times": ["a search for a fragment's poses with the learned potential PET-MAD (81 atoms): 1,066 s on 16 vCPUs (Intel Xeon).", "a search for a step's saddles with the learned potential PET-MAD (81 atoms): 1,031 s on 16 vCPUs (Intel Xeon).", "rev-vdW-DF2 search for a saddle and its ends in our DFT code, with the learned potential PET-MAD choosing the steps, 2 runs (81 atoms): 462 to 1,790 s each on 16 vCPUs (AMD EPYC).", "rev-vdW-DF2 relaxation of a slab in our DFT code (64 atoms): 78 s on 16 vCPUs (AMD EPYC).", "rev-vdW-DF2 single point on a slab in our DFT code, with a search for lower electronic states, 3 runs (64 to 81 atoms): 145 to 226 s each on 16 vCPUs (AMD EPYC, Intel Xeon).", "r²SCAN+rVV10 single point on a slab in our DFT code, with a search for lower electronic states, 2 runs (64 to 81 atoms): 403 to 550 s each on 16 vCPUs (AMD EPYC, Intel Xeon).", "optB88-vdW single point on a slab in our DFT code, with a search for lower electronic states, 2 runs (64 to 81 atoms): 155 to 158 s each on 16 vCPUs (AMD EPYC).", "RPBE single point on a slab in our DFT code, with a search for lower electronic states, 2 runs (64 to 81 atoms): 282 to 316 s each on 16 vCPUs (AMD EPYC, Intel Xeon).", "searches for saddles and their ends with a learned potential, and not DFT (81 atoms): 27 s on one shared H100.", "rev-vdW-DF2 force constants of an adsorbate by finite differences in our DFT code, 3 runs (81 atoms): 815 to 1,482 s each on 16 vCPUs (AMD EPYC, Intel Xeon)."]}